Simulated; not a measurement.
{"formula": "GaSe2", "space_group": "P1", "property": "point defect", "of": {"defect": "As on Se's site", "site": ["Se", "1a", 0.4973, 0.8919, 0.2387]}, "method": {"name": "DD-RSH-CAM supercell at one k-point, with the atoms held where r²SCAN+rVV10 left them after a search in PBEsol, and corrected for its size", "program": "VASP 6.6.1, with our DFT code for the band gap and the permittivities, and pydefect 0.10.1 for the correction", "known_error": "Four deep acceptors' levels were 0.4 to 1.2 eV deeper than measured."}, "caution": "Some of these results are doubtful; see the notes after them.", "structure": {"cell": {"a": 3.849, "b": 6.041, "c": 6.901, "alpha": 69.54, "beta": 87.06, "gamma": 81.91}, "sites": [["Ga", "1a", 0, 0, 0], ["Ga", "1a", 0.324, 0.582, 0.739], ["Se", "1a", 0.1234, 0.9949, 0.6667], ["Se", "1a", 0.4014, 0.4863, 0.4292], ["Se", "1a", 0.4973, 0.8919, 0.2387], ["Se", "1a", 0.8427, 0.4184, 0.9709]], "relaxed_in": "r²SCAN+rVV10", "starting_structure": "a calculated one from the Alexandria database"}, "values": {"stable_charges": null, "transition_levels": null}, "ground_state": {"method": "r²SCAN+rVV10", "program": "our DFT code", "energy_above_hull_meV_per_atom": 82, "magnetic_order": "none"}, "notes_on_the_results": {"notes": ["Charges from +1 to −1 were calculated, in a supercell of 48 atoms whose images lie 10.6 Å apart. There, at one mean-value k-point, away from Γ, VASP relaxed eleven defect structures with PBEsol, and then, with r²SCAN+rVV10, the best at each charge that the defect held. A relaxation stops, often at its first step in the second functional, once it is predicted to gain under 4 meV more in the first or 8 meV in the second, and that gain is counted. One that runs out of steps may have up to 50 meV left. The size correction (after Kumagai and Oba) uses a static permittivity of 8.3 to 17.6 by axis. Of three sites it is on the one that is lowest at a charge of −1, by 0.52 and 0.61 eV in PBEsol. Its other charges were started only there, and on another site its levels may differ. Of the four sites that Se has, only three were calculated.", "VASP then ran DD-RSH-CAM on three of the defect's structures and on the perfect cell, with the atoms held. Those are the states that were stable in r²SCAN or might become so, and the hybrid hasn't tested any other charge. The valence-band top is the perfect cell's highest level, moved by r²SCAN's step from its k-point to the true top, and the gap of 1.8 eV is DD-RSH-CAM's by our DFT code. DD-RSH-CAM's share of exact exchange falls from 100% at short range to 12% at long range, which is the inverse of the crystal's electronic permittivity, and is half way between at 0.4 Å.", "Its levels in DD-RSH-CAM aren't settled, since at a charge of +1 a carrier has a wide orbital, which in so small a cell gains up to 0.2 eV too much by exchange with itself.", "Counting from the valence-band top, the study from r²SCAN+rVV10's energies, in HSE06's gap of 1.6 eV, has (0/−1) at 0.15 eV. That puts (0/−1) 1.45 eV below HSE06's conduction-band bottom.", "These further numbers aren't settled. By DD-RSH-CAM's own states, at +1, 0 and −1, (+1/0) lies 0.08 eV above the valence-band top, and (0/−1) lies 0.46 eV above the valence-band top. The energy of so spread a hole depends on the cell. At its one k-point, the perfect crystal's highest filled level lies 0.11 eV below the valence-band top, and the hole gains up to 0.20 eV by exchange with itself.", "The remaining notes are on the crystal's structure and ground state.", "At its size, the gap in r²SCAN+rVV10 is typically 20 to 40% too narrow, by our tests, and can be under half the real one."]}, "run_times": {"this_property": ["Our DFT code, r²SCAN DFPT permittivity and Born charges with their ground state (6 atoms, 160 k-points, 576-point k-mesh for the density and further k-points of its own for the field's response): 2.2 min on 16 vCPUs (AMD EPYC).", "Our DFT code, RPA@r²SCAN dielectric matrix at one q-point with its ground state (6 atoms, 4 k-points, 1,336 empty bands, 150 eV screening cutoff): 67 s on 16 vCPUs (Intel Xeon).", "Our DFT code, DD-RSH-CAM single point (6 atoms, 112 k-points): 3.4 min on 16 vCPUs (Intel Xeon).", "Our DFT code, DD-RSH-CAM's screened stand-in single point with band energies (6 atoms, 112 k-points, bands at 4 k-points): 95 s on 16 vCPUs (AMD EPYC).", "Our DFT code, r²SCAN single point, 2 runs (6 atoms): 13 s (72 k-points) and 30 s (280 k-points) on 4 vCPUs (AMD EPYC).", "Our DFT code, r²SCAN single point with band energies, 3 runs (6 atoms, 72 k-points): from 17 s (bands at 75 k-points) to 27 s (bands at 216 k-points) on 4 vCPUs (AMD EPYC), summing to 66 s.", "Our DFT code, HSE06 single point with band energies (6 atoms, 112 k-points, bands at 4 k-points): 2.2 min on 16 vCPUs (AMD EPYC).", "Our DFT code, r²SCAN single point with band energies (6 atoms, 144 k-points, bands at 4 k-points): 24 s on 4 vCPUs (Intel Xeon).", "Our DFT code, r²SCAN DFPT Γ-point phonons, permittivity and Born charges with their ground state (6 atoms, 160 k-points, 576-point k-mesh for the density and further k-points of its own for the field's response): 1.9 min on 16 vCPUs (AMD EPYC).", "pydefect, finite-size charge corrections, 12 runs: 2 s each on 4 vCPUs, summing to 24 s.", "Its runs, timed or not, include those on the perfect crystal, and the semilocal search for the defect's structures."]}}